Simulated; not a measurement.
{"material": "amorphous SiO₂/largely crystalline HfO₂ with an oxide layer of 75% Ce and 25% Eu", "family": "dipole layers between amorphous silica and largely crystalline hafnia", "design": {"dopant": "Eu", "codopant": "Ce", "share": 75}, "added_cations_1e14_per_cm2": {"Ce": 5.44, "Eu": 1.81}, "method": "Learned potentials made this structure. NEP89 quenched the two films, and PET-MAD relaxed them, and then, with every mass set to 25 u, melted the middle of the stack at 5000 K, held it at 3200 K for 4.5 ps, cooled it to 1400 K in 9 ps and then to 100 K, and relaxed it. r²SCAN in VASP at 420 eV (PAW, Γ point, dipole correction) then relaxed it for up to 12 steps, towards 0.12 eV/Å. Atoms tagged 0 stayed where the potentials put them, and those tagged 2 moved as one body. A threshold shift is the vacuum step of a blank, which is the same stack with a layer of HfO₂, less this stack's. The learned potential is poor for open 4f shells, so it melted Y in place of Eu, and only the DFT relaxation tells the two apart. There Eu is trivalent, with its 4f electrons held in the core, so their levels are left out of the gap. Our DFT code has no PAW file of Eu, Gd or Yb with 4f in the core, so VASP calculated these cells. The undoped ones are our DFT code's.", "check_against_measurements": "This method missed its check: for six elements, differences between mean shifts were 0.32 V off, where 0.25 was allowed and predicting no change gives 0.44. That supports a large change's direction, and not its size. The other quantities are unchecked. No measured shift was compared for Ce. No measured shift was compared for Eu.", "limits": "There is no silicon channel, gate metal or fixed charge, and the layer was put at the interface by hand. The potentials have no explicit long-range electrostatics. PET-MAD's energies favour large dipoles more than r²SCAN's do, so it probably exaggerates differences between layers. The slab's free faces can set its gap. The melt's height is fixed by an assumed volume for each oxide, which the added thickness mostly repeats.", "note": "This is one small glass. Its step scatters from glass to glass by 0.6 to 1.2 V, depending on the layer, so only the mean of many is a prediction. A state's shares are of its weight inside VASP's PAW spheres, and another division would give other shares.", "zero_of_the_shifts": "The blank only adds HfO₂ to HfO₂, which should shift nothing, yet its vacuum step lies 0.26 ± 0.05 V from that of the stack with no layer, for an unknown cause. So the zero of these shifts is unsure by about that much, and those from the blank were mostly more negative than the measured ones.", "threshold_shift_of_all_cells_V": {"mean": -0.483, "standard_error": 0.062, "cells": 123, "mean_from_the_stack_with_no_layer": -0.203}, "r2SCAN": {"vacuum_step_hafnia_less_silica_eV": -0.498, "slab_gap_eV": 1.276, "highest_filled_state_shares": {"O": 0.91, "Si": 0.0, "Hf": 0.07, "Ce": 0.01, "Eu": 0.0}, "lowest_empty_state_shares": {"O": 0.01, "Si": 0.0, "Hf": 0.0, "Ce": 0.99, "Eu": 0.0}, "threshold_shift_V": -1.121, "largest_force_left_eV_per_angstrom": 0.319, "dopants": {"Ce": {"effective_coordination_number": 4.51, "oxygen_bond_angstrom": 2.191, "share_of_its_oxygens_on_Si": 0.36, "share_of_its_oxygens_on_Hf": 0.64}, "Eu": {"effective_coordination_number": 5.75, "oxygen_bond_angstrom": 2.353, "share_of_its_oxygens_on_Si": 0.46, "share_of_its_oxygens_on_Hf": 0.46}}, "Si_O_Si_bridges": 41, "oxygens_on_one_Si": 14, "O_O_bonds": 0}, "structure_from_the_learned_potentials": {"cell_angstrom": [10.5, 10.5, 30.0], "elements": "O O O O O O Si Si O Si Si O Si Si O O O Si O O O O O Si O Si O O O O O O Si O O Si Si Si O Si O O O O Si O O O Si O O Si Si Si O Si O O O Si O Si O O O Si O O O Si O O O Hf O Hf O O Hf O O O O O Hf Hf O O O O O O Hf O Hf O O O O Hf O O O O O O Hf Hf Hf Hf O O Hf O O O Hf Hf O O O Hf O O O Hf Hf Hf O Hf O O O Hf Hf O O Hf O O O O O Hf O O Ce Eu O Ce O O Ce O Ce O Eu O O O O O O O Ce Ce O", "tags": "01001011010111000000111110000110010111011001010100001110001000111111111121122112221212221211211211112221111212112222212221212222212112111211211111111111111111111111111", "positions_angstrom": [[6.141, 8.973, 7.608], [8.48, 3.372, 11.123], [9.391, 1.949, 9.368], [10.166, 5.298, 6.562], [1.003, 7.703, 10.106], [6.963, 2.756, 8.721], [8.366, 3.209, 9.512], [4.902, 6.275, 14.69], [1.742, 6.793, 5.79], [3.004, 7.948, 13.06], [8.683, 5.002, 7.168], [8.671, 0.329, 11.367], [7.554, 4.384, 12.0], [4.979, 0.526, 17.032], [5.403, 3.307, 6.763], [3.148, 7.397, 7.967], [1.824, 9.548, 8.291], [3.17, 6.574, 6.562], [3.683, 3.306, 8.741], [4.172, 9.455, 9.357], [6.774, 3.552, 13.108], [5.872, 6.644, 13.39], [4.427, 8.671, 12.531], [3.067, 3.896, 10.161], [6.829, 5.089, 10.766], [0.199, 6.823, 6.312], [8.494, 9.266, 6.884], [4.538, 7.1, 5.834], [6.724, 8.22, 5.313], [3.805, 1.14, 12.632], [8.46, 5.517, 12.765], [7.877, 6.436, 6.947], [0.592, 8.653, 8.878], [2.1, 5.182, 9.866], [10.077, 9.801, 9.362], [9.041, 0.428, 9.824], [1.46, 6.34, 10.827], [8.341, 9.99, 12.709], [7.638, 0.006, 9.122], [5.822, 7.8, 12.268], [6.452, 0.928, 17.572], [3.407, 5.007, 6.814], [8.854, 4.558, 8.742], [0.184, 5.587, 11.442], [5.357, 8.448, 6.251], [5.988, 1.698, 11.069], [4.016, 9.436, 6.593], [9.804, 9.378, 13.1], [8.147, 7.855, 6.102], [7.968, 3.675, 6.483], [6.979, 1.038, 6.775], [7.304, 10.127, 7.596], [2.396, 1.944, 12.506], [5.423, 5.605, 10.257], [7.228, 7.963, 17.959], [4.506, 4.257, 7.729], [0.11, 7.644, 7.714], [5.345, 5.358, 8.643], [1.908, 9.046, 13.394], [3.329, 9.028, 8.042], [9.567, 7.525, 5.334], [6.842, 2.643, 7.111], [4.944, 9.508, 16.562], [6.742, 2.671, 15.48], [2.53, 6.843, 11.959], [0.69, 10.112, 13.675], [2.396, 2.679, 11.0], [4.364, 4.764, 14.777], [4.304, 4.639, 10.955], [10.064, 5.326, 12.917], [0.475, 0.029, 15.192], [2.623, 3.136, 13.585], [10.381, 3.522, 24.685], [5.017, 7.811, 17.585], [3.099, 8.076, 20.98], [10.379, 10.213, 23.16], [5.13, 9.094, 22.873], [6.901, 4.925, 20.964], [5.305, 4.342, 19.625], [5.129, 6.372, 22.673], [5.13, 3.843, 22.863], [6.878, 3.523, 24.683], [8.82, 0.099, 19.005], [8.629, 9.098, 22.867], [5.091, 0.618, 20.228], [6.879, 4.961, 23.153], [10.382, 6.329, 24.625], [10.377, 1.079, 24.637], [2.772, 2.676, 20.139], [1.628, 9.093, 22.868], [10.256, 5.081, 21.099], [3.548, 5.05, 21.01], [1.629, 7.62, 24.257], [3.336, 0.141, 21.061], [1.641, 4.45, 20.444], [8.63, 3.848, 22.871], [6.537, 4.462, 18.073], [3.107, 7.364, 17.209], [8.806, 3.048, 18.77], [4.912, 7.424, 20.831], [5.137, 1.122, 22.676], [8.629, 6.375, 22.671], [3.376, 8.769, 24.687], [6.955, 10.479, 20.983], [5.003, 6.426, 19.163], [5.389, 9.093, 19.495], [7.245, 2.753, 17.427], [1.629, 2.374, 24.262], [8.581, 6.07, 20.473], [5.129, 7.622, 24.26], [8.628, 4.541, 16.061], [1.116, 0.95, 12.75], [10.382, 4.959, 23.154], [3.38, 6.326, 24.629], [1.634, 6.37, 22.671], [10.378, 8.77, 24.684], [3.379, 10.207, 23.159], [1.253, 7.193, 17.761], [6.879, 6.329, 24.628], [6.88, 8.771, 24.686], [8.63, 1.127, 22.676], [1.57, 1.081, 20.462], [1.631, 3.84, 22.867], [1.171, 3.212, 16.108], [3.381, 3.52, 24.684], [3.38, 4.959, 23.154], [8.629, 7.625, 24.255], [5.131, 2.375, 24.258], [3.382, 1.078, 24.628], [7.708, 8.987, 19.657], [1.626, 1.12, 22.679], [9.157, 5.689, 18.49], [1.399, 6.444, 19.605], [6.88, 10.213, 23.161], [10.124, 3.904, 17.36], [0.14, 2.472, 20.816], [5.75, 6.764, 15.975], [8.63, 2.375, 24.262], [0.587, 5.664, 16.562], [0.196, 10.132, 21.089], [6.884, 1.08, 24.636], [4.089, 0.745, 18.424], [6.02, 2.405, 19.89], [1.14, 8.229, 20.644], [3.978, 4.009, 18.1], [10.311, 3.832, 13.542], [8.424, 6.618, 16.717], [10.312, 10.359, 17.298], [0.401, 6.256, 13.929], [8.67, 1.77, 20.464], [7.063, 8.898, 12.294], [7.841, 0.532, 13.812], [2.731, 2.534, 17.713], [7.014, 7.54, 20.877], [8.604, 2.525, 14.477], [5.501, 7.158, 10.79], [4.929, 2.712, 14.144], [3.472, 7.088, 14.369], [1.159, 4.005, 18.615], [4.275, 1.578, 16.001], [10.005, 8.12, 16.932], [9.168, 2.045, 16.523], [1.217, 8.974, 18.823], [1.182, 1.148, 18.441], [1.771, 4.815, 14.843], [5.039, 0.175, 10.903], [9.438, 7.896, 20.205]]}, "structure_after_r2SCAN": {"cell_angstrom": [10.5, 10.5, 30.0], "elements": "O O O O O O Si Si O Si Si O Si Si O O O Si O O O O O Si O Si O O O O O O Si O O Si Si Si O Si O O O O Si O O O Si O O Si Si Si O Si O O O Si O Si O O O Si O O O Si O O O Hf O Hf O O Hf O O O O O Hf Hf O O O O O O Hf O Hf O O O O Hf O O O O O O Hf Hf Hf Hf O O Hf O O O Hf Hf O O O Hf O O O Hf Hf Hf O Hf O O O Hf Hf O O Hf O O O O O Hf O O Ce Eu O Ce O O Ce O Ce O Eu O O O O O O O Ce Ce O", "tags": "01001011010111000000111110000110010111011001010100001110001000111111111121122112221212221211211211112221111212112222212221212222212112111211211111111111111111111111111", "positions_angstrom": [[6.141, 8.973, 7.608], [8.493, 3.382, 11.122], [9.391, 1.949, 9.368], [10.166, 5.298, 6.562], [0.993, 7.701, 10.101], [6.963, 2.756, 8.721], [8.374, 3.212, 9.519], [4.893, 6.092, 14.583], [1.742, 6.793, 5.79], [3.04, 7.884, 13.042], [8.683, 5.002, 7.168], [8.652, 0.304, 11.365], [7.615, 4.41, 12.04], [4.796, 0.204, 16.954], [5.403, 3.307, 6.763], [3.148, 7.397, 7.967], [1.824, 9.548, 8.291], [3.17, 6.574, 6.562], [3.683, 3.306, 8.741], [4.172, 9.455, 9.357], [6.923, 3.576, 13.203], [5.887, 6.53, 13.312], [4.466, 8.628, 12.532], [3.022, 3.879, 10.142], [6.795, 5.05, 10.827], [0.199, 6.823, 6.312], [8.494, 9.266, 6.884], [4.538, 7.1, 5.834], [6.724, 8.22, 5.313], [3.611, 0.904, 12.382], [8.543, 5.568, 12.733], [7.877, 6.436, 6.947], [0.592, 8.653, 8.878], [2.117, 5.196, 9.799], [10.077, 9.801, 9.362], [9.047, 0.426, 9.829], [1.495, 6.339, 10.792], [8.35, 9.852, 12.646], [7.638, 0.006, 9.122], [5.823, 7.718, 12.225], [6.311, 0.501, 17.472], [3.407, 5.007, 6.814], [8.854, 4.558, 8.742], [0.255, 5.561, 11.438], [5.357, 8.448, 6.251], [5.958, 1.652, 11.585], [4.016, 9.436, 6.593], [9.808, 9.186, 12.957], [8.147, 7.855, 6.102], [7.968, 3.675, 6.483], [6.979, 1.038, 6.775], [7.304, 10.127, 7.596], [2.264, 1.814, 12.392], [5.402, 5.555, 10.266], [7.147, 7.706, 17.849], [4.506, 4.257, 7.729], [0.11, 7.644, 7.714], [5.345, 5.358, 8.643], [1.925, 8.967, 13.374], [3.329, 9.028, 8.042], [9.567, 7.525, 5.334], [6.842, 2.643, 7.111], [4.688, 9.178, 16.502], [6.72, 2.316, 15.363], [2.598, 6.834, 11.88], [0.647, 9.973, 13.574], [2.279, 2.694, 10.962], [4.348, 4.582, 14.582], [4.28, 4.574, 10.952], [10.136, 5.292, 12.904], [0.368, -0.111, 15.08], [2.567, 2.887, 13.567], [10.258, 3.154, 24.603], [4.946, 7.492, 17.528], [3.019, 7.712, 20.923], [10.257, 9.845, 23.077], [5.007, 8.727, 22.79], [6.798, 4.559, 20.852], [5.178, 3.982, 19.53], [5.006, 6.005, 22.591], [5.008, 3.475, 22.781], [6.755, 3.156, 24.6], [8.64, -0.188, 18.962], [8.507, 8.73, 22.785], [4.926, 0.218, 20.173], [6.757, 4.594, 23.071], [10.259, 5.961, 24.543], [10.255, 0.712, 24.554], [2.552, 2.374, 20.152], [1.506, 8.725, 22.786], [10.16, 4.751, 21.012], [3.486, 4.773, 20.932], [1.506, 7.253, 24.174], [3.17, -0.21, 20.979], [1.571, 4.218, 20.341], [8.508, 3.48, 22.788], [6.231, 3.922, 17.884], [3.062, 6.933, 17.103], [8.577, 2.757, 18.699], [4.812, 7.009, 20.756], [5.014, 0.754, 22.593], [8.507, 6.007, 22.588], [3.254, 8.401, 24.605], [6.799, 10.104, 20.921], [4.995, 6.068, 19.057], [5.245, 8.723, 19.402], [7.102, 2.294, 17.317], [1.507, 2.006, 24.179], [8.469, 5.749, 20.425], [5.006, 7.254, 24.177], [8.607, 4.291, 15.884], [0.976, 0.821, 12.62], [10.259, 4.592, 23.071], [3.257, 5.958, 24.546], [1.511, 6.002, 22.588], [10.255, 8.402, 24.602], [3.257, 9.839, 23.076], [1.221, 6.935, 17.675], [6.756, 5.962, 24.546], [6.757, 8.403, 24.603], [8.508, 0.76, 22.594], [1.389, 0.771, 20.442], [1.509, 3.473, 22.784], [0.994, 2.953, 16.054], [3.258, 3.152, 24.602], [3.258, 4.591, 23.072], [8.506, 7.257, 24.173], [5.008, 2.007, 24.176], [3.259, 0.71, 24.546], [7.604, 8.655, 19.599], [1.503, 0.753, 22.596], [8.914, 5.349, 18.388], [1.31, 6.128, 19.489], [6.757, 9.845, 23.078], [9.926, 3.637, 17.36], [-0.137, 2.024, 20.805], [5.732, 6.508, 15.904], [8.507, 2.007, 24.18], [0.477, 5.378, 16.594], [0.108, 9.722, 21.02], [6.761, 0.712, 24.554], [3.951, 0.46, 18.366], [5.825, 2.021, 19.86], [1.084, 7.9, 20.577], [3.629, 3.813, 18.218], [10.333, 3.769, 13.469], [8.372, 6.382, 16.593], [10.149, 10.109, 17.228], [0.506, 6.148, 13.956], [8.398, 1.509, 20.437], [7.081, 8.789, 12.195], [7.872, 0.32, 13.815], [2.555, 2.224, 17.676], [6.904, 7.198, 20.801], [8.631, 2.362, 14.424], [5.458, 7.119, 10.745], [4.96, 2.482, 13.944], [3.517, 6.985, 14.308], [0.912, 3.615, 18.618], [4.194, 1.334, 15.936], [9.961, 7.838, 16.816], [9.068, 1.778, 16.494], [1.177, 8.648, 18.763], [1.061, 0.821, 18.413], [1.707, 4.555, 14.879], [5.108, 0.118, 10.934], [9.315, 7.549, 20.055]]}, "run_times": ["melt and quench of 2 cells with the learned potential PET-MAD, 64 runs (167 atoms): 2,068 to 5,262 s each on 4 vCPUs (AMD EPYC, Intel Xeon).", "r²SCAN relaxation in VASP, 128 runs (167 atoms): 1,281 to 13,931 s each on 16 vCPUs (AMD EPYC, Intel Xeon).", "HSE06 single point in VASP, 4 runs (167 atoms): 1,666 to 3,541 s each on 16 vCPUs (AMD EPYC, Intel Xeon)."]}